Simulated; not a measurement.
{"formula": "La2Au3Zn", "space_group": "Fmmm", "property": "relaxed structure and formation energy", "method": {"name": "r²SCAN", "program": "our DFT code", "known_error": "On alloys and other crystals with few anions or none in our tests, it missed measured formation enthalpies by 0.05 eV per atom and volumes by 1.5% on average. Its competing phases and elements may have used any of our builds. Put on one zero, their energies agreed within 0.13 meV per atom in nine of ten, but about one magnetic run in fifty ended in another state."}, "notes": ["A learned potential took the relaxation's first steps, and DFT finished it. No distortion of lower symmetry was looked for, except any that an order of spins or orbitals brings, so the crystal may be unstable against one.", "The values with spin–orbit coupling rest on a further run, with no atom moved. All the others leave it out. In our tests on six compounds, our DFT code and VASP differed by 0.01 eV per atom on average in the coupling's effect on the formation energy.", "The hull is built from a list of measured and predicted phases of these elements, in the same method. Most of those were relaxed by a learned potential and then loosely by DFT, which in a few left the potential's cell as it was.", "In our tests the cohesive energies of 22 transition metals missed by 0.4 eV per atom on average, and a compound carries its elements' errors in proportion.", "The states at the Fermi level are averaged over about 0.1 eV.", "A label such as La1 counts that element's sites, in the structure's order.", "The formation energy is relative to double hcp La, fcc Au and hcp Zn.", "Our list of phases has no other structure of this formula, so none was compared."], "structure": {"cell": {"a": 7.584, "b": 9.334, "c": 16.162}, "sites": [["La", "8f", 0.25, 0.25, 0.25], ["La", "8g", 0.2437, 0, 0], ["Au", "8i", 0, 0, 0.1729], ["Au", "16m", 0, 0.2386, 0.4136], ["Zn", "8i", 0, 0, 0.3334]], "relaxed_in": "r²SCAN", "before_relaxation": {"source": "a calculated one from the Open Quantum Materials Database", "space_group": "Fmmm", "cell": {"a": 7.505, "b": 9.44, "c": 16.296}, "sites": [["La", "8f", 0.25, 0.25, 0.25], ["La", "8g", 0.2442, 0, 0], ["Au", "8i", 0, 0, 0.1721], ["Au", "16m", 0, 0.239, 0.4136], ["Zn", "8i", 0, 0, 0.3332]]}}, "values": {"formation_energy_eV_per_atom": -0.825, "energy_above_hull_meV_per_atom": 0, "cohesive_energy_eV_per_atom": 4.09, "band_gap_eV": 0.0, "states_at_fermi_level_per_eV_per_atom": 0.67, "unenhanced_sommerfeld_coefficient_mJ_per_K2_per_mol_of_atoms": 1.57, "density_g_per_cm3": 10.85, "volume_Å3_per_atom": 23.83, "magnetic_order": "none", "formation_energy_with_spin_orbit_eV_per_atom": -0.846, "band_gap_with_spin_orbit_eV": 0.0, "states_at_fermi_level_with_spin_orbit_per_eV_per_atom": 0.65, "dimensions_of_bonding": 3, "is_polar": false, "nearest_neighbours_Å": {"Au–Zn": 2.58, "La–Au": 3.25}, "neighbours": {"La1": "8 Au (4 at 3.25 and 4 at 3.26 Å), 4 Zn at 3.29 Å and 2 La at 3.79 Å", "La2": "10 Au (4 at 3.27, 2 at 3.35 and 4 at 3.36 Å), 2 Zn at 3.32 Å and 2 La at 3.70 and 3.89 Å", "Au1": "1 Zn at 2.59 Å, 2 Au at 2.81 Å and 6 La (4 at 3.25 and 2 at 3.35 Å)", "Au2": "1 Zn at 2.58 Å, 2 Au at 2.79 and 2.81 Å and 6 La (2 at 3.26, 2 at 3.27 and 2 at 3.36 Å)", "Zn": "3 Au (2 at 2.58 and 1 at 2.59 Å) and 6 La (4 at 3.29 and 2 at 3.32 Å)"}, "lowest_mixture_of_other_formulas": [{"formula": "La3Au4Zn2", "space_group": "C2/m", "share_of_atoms": 0.75, "formation_energy_eV_per_atom": -0.798, "structure_is_from": "OQMD"}, {"formula": "LaAu2", "space_group": "Imma", "share_of_atoms": 0.25, "formation_energy_eV_per_atom": -0.883, "structure_is_from": "the Materials Project"}], "energy_above_that_mixture_meV_per_atom": -5}, "notes_on_the_results": {"notes": ["The relaxed crystal is itself among the listed phases, one from OQMD.", "No lower state came from starting with parallel or opposed spins."]}, "run_times": {"relaxation_and_ground_state": ["The learned potential PET-MAD, first guess at the structure, which DFT may not use (12 atoms): 16 s on 4 vCPUs (AMD EPYC).", "Our DFT code, r²SCAN single point, 12 runs: from 14 s (12 atoms, 32 k-points, spin-polarised) to 7.2 min (24 atoms, 72 k-points, spin-polarised, light settings) on 4 vCPUs, summing to 17 min.", "Our DFT code, r²SCAN relaxation, 2 runs (12 atoms, 5 steps): 24 s (144 k-points) and 73 s (297 k-points) on 4 vCPUs.", "Our DFT code, r²SCAN single point with band energies (12 atoms, 189 k-points, bands at 137 k-points): 45 s on 4 vCPUs (Intel Xeon 6975P-C).", "Our DFT code, r²SCAN single point with density of states (12 atoms, 75 k-points, 600-point k-mesh for the density of states): 28 s on 4 vCPUs (Intel Xeon 6975P-C).", "Our DFT code, r²SCAN+SOC single point with density of states (12 atoms, 75 k-points, 600-point k-mesh for the density of states): 52 s on 16 vCPUs (Intel Xeon).", "Together these used 94 vCPU-minutes."]}}